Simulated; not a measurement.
{"material": "amorphous Sn₆₅In₂₁Zn₁₄ oxide", "nominal_atomic_percent": {"In": 7.62, "O": 63.7, "Sn": 23.59, "Zn": 5.08}, "how_its_cells_were_made": "The learned potential PET-MAD-S 1.6 cooled 6 melts of about 101 atoms (starting temperature 3300 to 3800 K) at 73 to 84 K/ps, with its pressure corrected to DFT's, to 45% of their starting temperature, and then to 300 K in a few ps. VASP, in r²SCAN+rVV10 without spin, then relaxed each glass's atoms and volume at 0 K. Springs kept the hot anions from pairing. So fast a quench leaves more disorder than a real glass has, and the composition may really crystallise or unmix.", "cells": 6, "density": {"method": "The volume that VASP's r²SCAN+rVV10 gave after the learned potential's quench.", "known_error": "It was 4% from the measured density (root mean square) in 45 oxide glasses and dense films.", "g_per_cm3": 6.5}, "thermal_conductivity": {"method": "Calculated by the harmonic theory of Allen and Feldman, in r²SCAN+rVV10 without spin, by our plane-wave PAW DFT code. That relaxed each cell's atoms again at its volume, to 0.003 eV/Å, and found its force constants by perturbation theory, at 500 eV and Γ. They were interpolated to 4×4×4 wavevectors, with the long-ranged forces of the Born charges. A mode's diffusivity sums its couplings to the others by the heat flux, and we gave that sum's delta function a Gaussian's standard deviation of 1 to 1.1 meV, which is four spacings of the lower half of the modes. The modes have Bose–Einstein statistics, and the structure is frozen at every temperature. Anharmonicity, the long free paths of sound waves, any electrons' heat and a film's interfaces are left out.", "known_error": "It usually reads low, and it failed its check on films. For about 55 bulk oxide glasses at room temperature, it gave a median 0.8 of the measured value, and 0.65 to 1.1 for eight in ten. About a quarter of those were measured as diffusivities, which we multiplied by our own heat capacities. For 19 oxide and nitride films the median was 0.8 too, but that range was 0.5 to 1.6, and it predicted the changes between one laboratory's films no better than assuming none. In–Zn and In–Ga–Zn oxides read 0.45 to 0.75, and no oxide of Hf or Zr could be checked. Other temperatures are nearly unchecked, and the cold values can be much lower still, as Si₃N₄'s was at 100 K.", "numerical_tests": "In tests on three to fourteen oxide cells each, other k-points, a higher cutoff or HSE06 moved the value at 300 K by under 2%. Twice the atoms moved Al₂O₃'s by 2%, and SiO₂'s by −1 ± 8%. VASP's force constants, with our own sum, agreed within 3% in two cells.", "cautions": ["Some of these results are doubtful; see the notes after them."], "at_300_k_w_per_m_k": 0.793, "its_standard_error_over_the_cells": 0.02, "by_cell_at_300_k_w_per_m_k": {"1": 0.841, "2": 0.801, "3": 0.803, "4": 0.743, "5": 0.813, "6": 0.755}, "thermal_diffusivity_at_300_k_mm2_per_s": 0.321, "by_temperature_w_per_m_k": {"100 K": 0.433, "150 K": 0.575, "200 K": 0.674, "250 K": 0.744, "300 K": 0.793, "400 K": 0.853, "500 K": 0.886, "600 K": 0.905}, "notes_on_the_results": {"cautions": ["In cell 3, some interpolated modes away from Γ are imaginary, and are left out."]}}, "minimum_thermal_conductivity": {"method": "Cahill and Pohl's formula, for comparison, with the speeds of sound from Voigt's averages of VASP's r²SCAN+rVV10 elastic constants. For those a learned potential proposed how the ions follow a strain.", "known_error": "For about 75 oxides and nitrides, the value at 300 K was a median 1.0 times the measured one, and 0.7 to 1.6 for eight in ten. Such cells' Young's moduli average about a fifth under the measured ones, so the speeds are probably a tenth low.", "longitudinal_and_transverse_speeds_km_per_s": [5.15, 2.65], "at_300_k_w_per_m_k": 0.94, "at_high_temperature_w_per_m_k": 1.1}, "thermodynamics": {"method": "Our harmonic sums over the same r²SCAN+rVV10 modes of our DFT code, at constant volume.", "known_error": "They weren't checked against measurements. They leave out anharmonicity, expansion, the glass transition and the configurational entropy.", "heat_capacity_j_per_g_k": {"100 K": 0.163, "150 K": 0.241, "200 K": 0.301, "250 K": 0.347, "300 K": 0.38, "400 K": 0.421, "500 K": 0.445, "600 K": 0.459}, "vibrational_entropy_at_300_k_j_per_k_and_mole_of_atoms": 20.6, "zero_point_energy_mev_per_atom": 66.1}, "vibrations": {"method": "Our sums over the same harmonic r²SCAN+rVV10 modes and Allen–Feldman diffusivities of our DFT code, with the cells pooled. A participation ratio is 1 where all atoms share a mode's energy equally.", "known_error": "They weren't checked against measurements. In four cells of various glasses, VASP's wavenumbers agreed within about 5 cm⁻¹ (root mean square). So small a cell describes the lowest band poorly, and overstates a localised mode's participation ratio.", "columns": ["per cent of the modes", "their mean diffusivity in mm²/s", "per cent of the conductivity at 300 K", "their mean participation ratio at Γ", "per cent of the infrared intensity at Γ, by the Born charges of every cell"], "by_wavenumber_per_cm": {"0 to 50": [1.6, 0.915, 5.8, 0.15, 0.2], "50 to 100": [8.1, 0.489, 15.9, 0.27, 1.1], "100 to 150": [10.8, 0.424, 18.1, 0.31, 1.8], "150 to 200": [9.7, 0.393, 14.7, 0.37, 3.6], "200 to 250": [9.3, 0.312, 10.7, 0.38, 6.5], "250 to 300": [7.8, 0.233, 6.4, 0.37, 7.9], "300 to 350": [6.2, 0.2, 4.1, 0.31, 9.3], "350 to 400": [5.8, 0.2, 3.6, 0.26, 10.1], "400 to 450": [5.9, 0.234, 4.0, 0.24, 12.5], "450 to 500": [6.5, 0.263, 4.6, 0.27, 12.4], "500 to 550": [6.0, 0.274, 4.0, 0.27, 11.4], "550 to 600": [5.7, 0.245, 3.1, 0.25, 8.0], "600 to 650": [5.7, 0.21, 2.4, 0.21, 6.5], "650 to 700": [4.7, 0.179, 1.5, 0.17, 3.8], "700 to 750": [3.7, 0.104, 0.6, 0.1, 3.0], "750 to 800": [2.0, 0.05, 0.1, 0.05, 1.4], "800 to 850": [0.3, 0.01, 0.0, 0.03, 0.2], "850 to 900": [0.2, 0.008, 0.0, 0.02, 0.2]}}, "dielectric_response": {"method": "Perturbation theory in r²SCAN+rVV10 by our DFT code, on a shifted 2×2×2 mesh, with the ions' part from the harmonic modes at Γ. One soft mode can dominate that part in a cell, so these are medians over every cell.", "known_error": "These weren't themselves checked against measurements. In 356 oxide cells both constants were a median 2% above those of a method in VASP, whose static constant erred by about 25% against measured oxides. That one was 1.6 to 1.8 times too high for five of nine films with much La or Zr, and only 0.4 to 0.6 of the four highest measured constants, those of Nb₂O₅, SrTa₂O₆, LaLuO₃ and a bismuth borate.", "electronic_dielectric_constant": 4.34, "static_dielectric_constant": 14.4, "mean_born_charges_e": {"In": 3.34, "O": -2.09, "Sn": 4.08, "Zn": 2.19}}, "run_times": ["r²SCAN+rVV10 relaxation, perturbation theory with a field and Allen–Feldman sums in our DFT code, 6 runs (99 to 102 atoms): 586 to 926 s each on 16 vCPUs (AMD EPYC)."]}